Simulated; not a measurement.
{"formula": "Rb2TmYS4", "space_group": "P2/m", "property": "refractive index and optical absorption", "method": {"name": "r²SCAN+rVV10 by independent particles, moved to HSE06's gap, without excitons, local fields, phonons or spin–orbit coupling", "program": "our DFT code", "known_error": "We have no test with 4f electrons held in the core, and in our tests on 54 other crystals with direct gaps over 1.2 eV, it missed the refractive index measured below the gap by 3% on average."}, "notes": ["The 4f electrons of Tm are held in the core, so every transition from or to them is missing, and the real crystal can absorb light below these onsets.", "The onsets share the error of HSE06's gap. In our tests on six semiconductors with 4f electrons in the core, HSE06's gap was narrower than the measured one, mostly an edge of absorption, by 0.35 eV on average and by up to 0.6.", "The remaining notes are on the crystal's structure and ground state.", "Tm is calculated as trivalent, with its 4f electrons held in the core, so their moment and levels are left out. Its PAW file is pslibrary's, regenerated with an added f projector that was set by agreement with VASP.", "Tm's empty 4f level may really lie below the conduction band, and narrow the gap.", "The gap in r²SCAN+rVV10 is usually too narrow, unless a real 4f level lies inside it."], "values": {"refractive_index_at_long_wavelengths": 2.14, "electronic_permittivity": 4.59, "refractive_index_at_589_nm": 2.24, "refractive_index_at_589_nm_by_polarisation": {"perpendicular to the ab plane": 2.17, "along b": 2.27, "along a": 2.27}, "birefringence_at_long_wavelengths": 0.078, "birefringence_at_589_nm": 0.098, "abbe_number": 16, "onset_of_direct_absorption_at_1_per_μm_eV": 3.93, "onset_above_band_gap_eV": 0.69, "onset_of_direct_absorption_at_10_per_μm_eV": 4.0, "direct_absorption_at_589_nm_per_μm": 0, "efficiency_of_an_ideal_solar_cell_0.5_μm_thick_by_direct_absorption_percent": 0.1}, "structure": {"cell": {"a": 6.951, "b": 4.012, "c": 7.949, "beta": 106.94}, "sites": [["Rb", "1a", 0, 0, 0], ["Rb", "1e", 0.5, 0.5, 0], ["Tm", "1f", 0, 0.5, 0.5], ["Y", "1g", 0.5, 0, 0.5], ["S", "2m", 0.2271, 0, 0.6919], ["S", "2n", 0.2654, 0.5, 0.3067]], "relaxed_in": "r²SCAN+rVV10", "starting_structure": "a calculated one from the Alexandria database"}, "ground_state": {"method": "r²SCAN+rVV10", "program": "our DFT code", "energy_above_hull_meV_per_atom": 1, "magnetic_order_without_4f_moments": "none"}, "notes_on_the_results": {"notes": ["Every transition is moved up by 0.60 eV, which makes the least direct gap 3.25 eV, as in HSE06. That is also its band gap, to within 0.02 eV.", "The transition across r²SCAN+rVV10's least direct gap, at Γ, is forbidden or nearly so: its Kane energy 2|p|²/m is under 0.01 eV. The first transition at that point whose mean Kane energy is 1 eV or more lies 0.72 eV higher.", "Direct absorption that is under 1 per μm, but can still matter in a thick piece, begins at the least direct gap of 3.25 eV.", "The polarisations' onsets lie close together: their spread, from where one reaches 1 per μm to where all do, is 0.01 eV.", "Up to 10 eV, the mean ε₂, smoothed by 0.1 eV, has peaks of 6.8 at 4.7 eV, 7.3 at 7.1 eV and 6.9 at 8.1 eV."]}, "run_times": {"this_property": ["Our DFT code, HSE06 single point with band energies (8 atoms, 50 k-points, bands at 4 k-points): 1.8 min on 16 vCPUs (Intel Xeon).", "Our DFT code, r²SCAN+rVV10 single point with independent-particle optics (8 atoms, 80 k-points, 81 bands, k·p interpolation between the k-points): 28 s on 4 vCPUs (AMD EPYC).", "Our DFT code, r²SCAN+rVV10 single point with independent-particle optics (8 atoms, 80 k-points, 1 k-point for the optics, 28 empty bands): 14 s on 4 vCPUs (AMD EPYC).", "Together these used 32 vCPU-minutes."]}}